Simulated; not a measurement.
{"formula": "C20H40Ag2N2O6S8", "space_group": "P-1", "property": "band gap", "method": {"name": "HSE06, without phonons or spin–orbit coupling, but for the values that name the coupling", "program": "dft", "known_error": "In our tests on crystals of molecules or rare-gas atoms, HSE06's gap was 2 to 4.6 eV narrower than our G₀W₀'s and 3.8 narrower than one measured band gap, though 0.3 above one edge of absorption."}, "notes": ["HSE06's band edges were sought on its k-mesh, at points where the ground state's bands lie at or near their edges, and where its own levels pointed to a narrower gap. So a place that symmetry doesn't fix is usually taken from those bands, and is only rough.", "Coordinates of k are in the reciprocal axes of the conventional cell."], "values": {"band_gap_eV": 4.35, "gap_type": "indirect", "valence_top_at": "zone-boundary point k = (0, 0, 0.5)", "conduction_bottom_at": "Γ", "least_direct_gap_eV": 4.38, "least_direct_gap_at": "near k = (0.03, −0.03, 0.39)", "band_gap_with_spin_orbit_eV": 4.34}, "structure": {"cell": {"a": 8.906, "b": 9.429, "c": 11.041, "alpha": 109.22, "beta": 95.22, "gamma": 117.49}, "sites": [["Ag", "2i", 0.1647, 0.2959, 0.2906], ["C", "2i", 0.0555, 0.4761, 0.6672], ["C", "2i", 0.1333, 0.3812, 0.7108], ["C", "2i", 0.1538, 0.254, 0.5967], ["C", "2i", 0.164, 0.5678, 0.1656], ["C", "2i", 0.2485, 0.4967, 0.0688], ["C", "2i", 0.2848, 0.2048, 0.0038], ["C", "2i", 0.2866, 0.0406, 0.3741], ["C", "2i", 0.3819, 0.1159, 0.0295], ["C", "2i", 0.4096, 0.1177, 0.1681], ["C", "2i", 0.41, 0.2262, 0.4823], ["O", "2i", 0.1502, 0.9575, 0.6917], ["O", "2i", 0.2937, 0.8386, 0.5989], ["O", "2i", 0.4366, 0.1148, 0.7395], ["N", "2i", 0.2934, 0.9696, 0.6765], ["H", "2i", 0.0296, 0.16, 0.5166], ["H", "2i", 0.0458, 0.3023, 0.7566], ["H", "2i", 0.068, 0.6164, 0.4142], ["H", "2i", 0.1466, 0.5716, 0.6341], ["H", "2i", 0.1099, 0.6303, 0.1236], ["H", "2i", 0.1448, 0.1274, -0.0035], ["H", "2i", 0.1484, 0.3846, 0.9776], ["H", "2i", 0.1694, 0.9698, 0.4026], ["H", "2i", 0.1988, 0.1836, 0.6358], ["H", "2i", 0.2607, 0.476, 0.7876], ["H", "2i", 0.2613, 0.6668, 0.2625], ["H", "2i", 0.2943, 0.2168, 0.9095], ["H", "2i", 0.3081, 0.98, 0.9526], ["H", "2i", 0.3361, 0.6009, 0.0418], ["H", "2i", 0.3581, 0.9711, 0.361], ["H", "2i", 0.4519, 0.2182, 0.5749], ["H", "2i", 0.4689, 0.0409, 0.1746], ["H", "2i", 0.4963, 0.2527, 0.2447], ["H", "2i", 0.5129, 0.1792, 0.0147], ["H", "2i", 0.4719, 0.704, 0.5454], ["S", "2i", 0.0138, 0.6072, 0.8068], ["S", "2i", 0.2023, 0.0225, 0.2099], ["S", "2i", 0.3194, 0.3672, 0.523], ["S", "2i", 0.3795, 0.4248, 0.1376]], "relaxed_in": "r²SCAN+rVV10", "starting_structure": "a measured one from the Crystallography Open Database"}, "ground_state": {"method": "r²SCAN+rVV10", "program": "dft", "energy_above_hull_meV_per_atom": 229, "band_gap_eV": 3.27, "magnetic_order": "none"}, "notes_on_the_results": {"notes": ["The gap with spin–orbit coupling is HSE06's, less the 0.01 eV that the coupling takes from the gap in r²SCAN on this structure."]}, "run_times": {"this_property": ["HSE06 single point with band energies (78 atoms, 8 k-points, bands at 6 k-points): 56 s on 32 vCPUs (Intel Xeon).", "r²SCAN single point, 2 runs (78 atoms): 10 s (18 k-points) and 30 s (60 k-points) on 16 vCPUs (Intel Xeon).", "r²SCAN single point with band energies, 3 runs (78 atoms, 18 k-points): from 25 s (bands at 15 k-points) to 58 s (bands at 69 k-points) on 16 vCPUs (Intel Xeon), summing to 2.1 min.", "r²SCAN+SOC single point with band energies (78 atoms, 18 k-points, with a search for the band edges over many further k-points): 24 s on 16 vCPUs (AMD EPYC).", "Together these used 81 vCPU-minutes.", "Of these, the runs added for a study of the band edges with spin–orbit coupling (methods run: r²SCAN, r²SCAN+SOC) used 51 vCPU-minutes.", "A calculation may also rest on runs that weren't added for it."]}}